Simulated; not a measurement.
{"formula": "Pb2Gd2O7", "space_group": "Fd-3m", "property": "electric field gradients and quadrupole couplings", "method": {"name": "r²SCAN", "program": "dft", "known_error": "In our tests on 74 crystals, none a known magnet or with a U, 83 quadrupole couplings lay typically 10% from the measured ones, but small ones can be far off, and in four salts with nearly degenerate d orbitals Fe's Mössbauer splittings were mostly 1.6 to 3 times too large."}, "notes": ["The gradients are for atoms at rest. Vzz is the tensor's principal value of largest size. A coupling is the size of eQVzz/h, for the isotope's tabulated quadrupole moment Q (Stone, IAEA, INDC(NDS)-0833, 2021). A site's number counts its element's sites in the structure's order.", "Spin–orbit coupling is left out, which can move the gradients at and beside Pb and Gd. In our tests it moved some heavy elements' by next to nothing, and Bi's in Bi₂Se₃ by over half.", "The gradient at Gd is less sure than the known error says: in our tests on three metals, Gd's was 0.4 to 1.6 times the measured one.", "We haven't compared a gradient at Pb with measurement, so the known error doesn't cover it.", "The gradients are those of the magnetic state, whose order, uneven filling of the orbitals or slight distortion can give a site a gradient or an asymmetry that the structure's symmetry forbids. Where it makes a site's atoms differ, the largest is given. An NQR line leaves out the hyperfine field of that order, which would split it.", "The remaining notes are on the crystal's structure and ground state.", "The gap in r²SCAN is typically 20 to 30% too narrow, by our tests.", "r²SCAN can choose the wrong magnetic order, or give one to a crystal that really has none."], "structure": {"origin_choice": 2, "cell": {"a": 10.748}, "sites": [["Pb", "16c", 0, 0, 0], ["Gd", "16d", 0.5, 0.5, 0.5], ["O", "8b", 0.375, 0.375, 0.375], ["O", "48f", 0.3455, 0.125, 0.125]], "relaxed_in": "r²SCAN", "starting_structure": "a guess, made by putting other elements into another crystal's structure, and relaxing or resizing it with learned potentials"}, "values": {"sites": {"Pb": {"Vzz_1e21_V_per_m2": 26.6, "asymmetry": 0.0}, "Gd": {"Vzz_1e21_V_per_m2": -13.8, "asymmetry": 0.0, "isotope": "155Gd", "quadrupole_coupling_size_MHz": 424, "highest_NQR_line_MHz": 212}, "O1": {"Vzz_1e21_V_per_m2": 0.0}, "O2": {"Vzz_1e21_V_per_m2": -6.95, "asymmetry": 0.33, "Vzz_axis": "along ⟨110⟩", "isotope": "17O", "quadrupole_coupling_size_MHz": 4.3, "highest_NQR_line_MHz": 1.26}}}, "ground_state": {"method": "r²SCAN", "program": "dft", "energy_above_hull_meV_per_atom": 0, "magnetic_order": "antiferromagnetic"}, "notes_on_the_results": {"notes": ["By Löwdin's projections, O2's p orbital along the axis of Vzz holds 1.78 electrons, and the two across it 1.60 each on average. These counts move charge from anions to cations, so they compare only between sites with like neighbours, and to about 0.03 electron. In our tests an imbalance of under 0.2 electron followed the gradient poorly."]}, "run_times": {"this_property": ["r²SCAN single point with electric field gradients (22 atoms, 5×5×5 k-mesh, spin-polarised): 29 s on 16 vCPUs (Intel Xeon).", "r²SCAN single point (22 atoms, 5×5×5 k-mesh, spin-polarised): 48 s on 16 vCPUs (Intel Xeon).", "Together these used 21 vCPU-minutes."]}}